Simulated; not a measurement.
{"formula": "Pd3B", "space_group": "Pnma", "property": "Raman spectrum", "method": {"name": "harmonic modes at Γ, from force constants by perturbation theory in r²SCAN", "program": "The DFT code, with our own scripts for the modes and their symmetries", "known_error": "In our tests on 8 metals, half of 23 measured Raman lines were met within 2.1%, but three were 13 to 15% off."}, "notes": ["Only a few kinds of bond are examined in naming a mode's motion, so it may also stretch others.", "The lines' areas aren't calculated.", "The k-points can move a metal's low modes far: in our tests a denser mesh raised one by half in one metal, and made a large imaginary one real in another."], "caution": "Some of these results are doubtful; see the notes after them.", "structure": {"cell": {"a": 5.483, "b": 7.629, "c": 4.862}, "sites": [["Pd", "4c", 0.0387, 0.25, 0.1587], ["Pd", "8d", 0.1791, 0.0718, 0.6762], ["B", "4c", 0.3886, 0.25, 0.9349]], "relaxed_in": "r²SCAN", "starting_structure": "a measured one from the Crystallography Open Database"}, "values": {"lines_allowed_by_symmetry": 24, "strongest_line_cm-1": null, "strongest_line_percent_of_area": null, "strongest_line_efficiency_1e-9_per_cm_per_sr": null, "total_efficiency_1e-9_per_cm_per_sr": null, "lines": [{"frequency_cm-1": 70, "symmetry": "B1g", "kinetic_energy_and_motion": "Pd 99%"}, {"frequency_cm-1": 82, "symmetry": "Ag", "kinetic_energy_and_motion": "Pd 99%"}, {"frequency_cm-1": 98, "symmetry": "Ag", "kinetic_energy_and_motion": "Pd 99%"}, {"frequency_cm-1": 102, "symmetry": "B1g", "kinetic_energy_and_motion": "Pd 96%"}, {"frequency_cm-1": 103, "symmetry": "B2g", "kinetic_energy_and_motion": "Pd 96%"}, {"frequency_cm-1": 110, "symmetry": "B3g", "kinetic_energy_and_motion": "Pd 100%"}, {"frequency_cm-1": 116, "symmetry": "Ag", "kinetic_energy_and_motion": "Pd 100%"}, {"frequency_cm-1": 118, "symmetry": "B3g", "kinetic_energy_and_motion": "Pd 100%"}, {"frequency_cm-1": 130, "symmetry": "B1g", "kinetic_energy_and_motion": "Pd 100%"}, {"frequency_cm-1": 151, "symmetry": "Ag", "kinetic_energy_and_motion": "Pd 97%"}, {"frequency_cm-1": 154, "symmetry": "B1g", "kinetic_energy_and_motion": "Pd 99%"}, {"frequency_cm-1": 156, "symmetry": "B2g", "kinetic_energy_and_motion": "Pd 98%"}, {"frequency_cm-1": 178, "symmetry": "B2g", "kinetic_energy_and_motion": "Pd 94%"}, {"frequency_cm-1": 181, "symmetry": "B3g", "kinetic_energy_and_motion": "Pd 99%"}, {"frequency_cm-1": 190, "symmetry": "B3g", "kinetic_energy_and_motion": "Pd 92%"}, {"frequency_cm-1": 196, "symmetry": "B2g", "kinetic_energy_and_motion": "Pd 99%"}, {"frequency_cm-1": 210, "symmetry": "Ag", "kinetic_energy_and_motion": "Pd 97%"}, {"frequency_cm-1": 232, "symmetry": "B2g", "kinetic_energy_and_motion": "Pd 100%"}, {"frequency_cm-1": 330, "symmetry": "B3g", "kinetic_energy_and_motion": "B 89%; stretches Pd–B"}, {"frequency_cm-1": 354, "symmetry": "B2g", "kinetic_energy_and_motion": "B 90%; stretches Pd–B"}, {"frequency_cm-1": 408, "symmetry": "B1g", "kinetic_energy_and_motion": "B 95%; stretches Pd–B"}, {"frequency_cm-1": 429, "symmetry": "Ag", "kinetic_energy_and_motion": "B 96%; stretches Pd–B"}, {"frequency_cm-1": 441, "symmetry": "Ag", "kinetic_energy_and_motion": "B 95%; stretches Pd–B"}, {"frequency_cm-1": 542, "symmetry": "B2g", "kinetic_energy_and_motion": "B 97%; stretches Pd–B"}], "optical_modes_by_where_symmetry_allows_them": {"Raman": "7Ag + 5B1g + 7B2g + 5B3g", "infrared": "6B1u + 4B2u + 6B3u", "neither Raman nor infrared": "5Au"}}, "ground_state": {"method": "r²SCAN", "program": "dft", "energy_above_hull_meV_per_atom": 0, "magnetic_order": "none"}, "notes_on_the_results": {"notes": ["In r²SCAN the crystal has no gap, so any laser would be in resonance.", "A separate calculation of its harmonic spectrum, by frozen waves, found no imaginary mode at its own wavevectors."]}, "run_times": {"this_property": ["r²SCAN DFPT Γ-point phonons with their ground state (16 atoms, 420 k-points): 31 min on 16 vCPUs (AMD EPYC)."]}}